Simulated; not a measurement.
{"formula": "LaNi3Au2", "space_group": "P6/mmm", "property": "orbital make-up of the electronic states", "method": {"name": "r²SCAN, with Löwdin's projections of the states", "program": "our DFT code", "known_error": "In our tests on 61 crystals, our DFT code and VASP agreed within 0.05 eV on a centre and 1 point on a share nine times in ten, but another choice of orbitals often changes a share by 10 to 60% of itself, and typically moves a centre by 0.1 eV, or by 0.3 for an early metal's d and 0.7 for a metal's p."}, "notes": ["Our DFT code projects the states on free atoms' orbitals, made orthogonal by Löwdin's method, and our own script averages over energy, so counts and shares are approximate.", "A shell's centre is the mean energy of the middle 80% of its filled states, over all its element's atoms, and its marks are the means around their 10% and 90% points. Its count includes its share of the bonds, so a formally empty shell has one too.", "Energies are from the Fermi level, and states are counted down to −12 eV, or −17 for La 5d. A shell may have gaps between its marks, so its centre is a mean and needn't be a level. Weight in a distant band can pull a mark far out, and the centre too.", "Densities of states are of both spins, and are converged to about 5%, except beside narrow peaks and in dips. Those at the Fermi level are averaged over about 0.1 eV, so beside a steep edge they take in its tail.", "The rest of the states lies in shells that aren't named, such as most elements' outer s, or in no orbital, as between the atoms. Most metals' empty p shells aren't projected on, so their neighbours' counts and shares take in part of that weight.", "The d shell of La is wide enough to take in part of the neighbours' states, so its weight in the filled states and at the Fermi level can be too high.", "The f shell of La is empty in the free atom, so its count is mixed in from other states, and its weight in the filled states and at the Fermi level depends much on the projection.", "These states are calculated without spin–orbit coupling, which would split Au 5d."], "caution": "The crystal's structure or ground state is in some doubt; see the notes after the results.", "values": {"filled_shells": {"La 5d": {"electrons_per_atom": 2.3, "centre_eV": -3.17, "lower_mark_eV": -6.4, "upper_mark_eV": -0.9}, "La 4f": {"electrons_per_atom": 0.2, "centre_eV": -2.28, "lower_mark_eV": -5.8, "upper_mark_eV": -0.6}, "Ni 3d": {"electrons_per_atom": 8.9, "centre_eV": -1.3, "lower_mark_eV": -2.8, "upper_mark_eV": -0.4}, "Au 5d": {"electrons_per_atom": 9.6, "centre_eV": -5.24, "lower_mark_eV": -6.2, "upper_mark_eV": -3.1}}, "states_at_the_fermi_level_per_eV_per_atom": 0.72, "mean_states_per_eV_per_atom_in_ranges_from_the_fermi_level": {"−1.5 to 0 eV": 2.15, "−0.3 to 0 eV": 1.18, "0 to 0.3 eV": 0.51, "0 to 1.5 eV": 0.58}, "shares_at_the_fermi_level_percent": {"Ni 3d": 72, "La 5d": 7, "Au 5d": 5, "La 4f": 1, "the rest": 15}, "states_at_the_fermi_level_per_eV_per_atom_of_its_element": {"La 5d": 0.32, "La 4f": 0.033, "Ni 3d": 1.03, "Au 5d": 0.11}}, "structure": {"cell": {"a": 5.285, "c": 4.188}, "sites": [["La", "1a", 0, 0, 0], ["Ni", "3g", 0.5, 0, 0.5], ["Au", "2c", "1/3", "2/3", 0]], "relaxed_in": "r²SCAN", "starting_structure": "a calculated one from the Alexandria database"}, "ground_state": {"method": "r²SCAN", "program": "our DFT code", "energy_above_hull_meV_per_atom": 112, "magnetic_order": "ferromagnetic", "kind_of_order_is_decided_in_this_method": false}, "notes_on_the_results": {"notes": ["Within 1.5 eV of the Fermi level the density of states, per eV and atom and averaged over about 0.1 eV, is highest (3.10) at −1.35 eV. It stays above half of that from −1.88 to −0.53 eV, which reaches beyond those 1.5 eV. Within 1.5 eV of the Fermi level it is lowest (0.36) at +0.50 eV.", "The remaining notes are on the crystal's structure and ground state.", "The magnetic order is undecided, since the lowest states are too close to rank with confidence. DFT often gives a metal weak moments that the real one lacks, so this one's may not be real."]}, "run_times": {"this_property": ["Our DFT code, r²SCAN single point with density of states (6 atoms, 576 k-points, 3,136-point k-mesh for the density of states, spin-polarised): 39 s on 16 vCPUs (AMD EPYC)."]}}